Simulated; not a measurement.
{"formula": "La2Hf2O5Te2", "space_group": "I4/mmm", "property": "refractive index and optical absorption", "method": {"name": "r²SCAN+rVV10 by independent particles, moved to HSE06's gap, without excitons, local fields, phonons or spin–orbit coupling", "program": "dft", "known_error": "In our tests on 54 crystals with direct gaps over 1.2 eV, it missed the refractive index measured below the gap by 3% on average, while Abbe numbers were about a quarter too high, and absorption near the edge was often only half the measured."}, "notes": ["Local fields would lower the index and the absorption most for light polarised perpendicular to its layers. In our tests on four layered semiconductors, that index less the one within the layers was 0.2 to 0.6 too high, so a large birefringence may be half the real one, and a small one many times too small or of the wrong sign. If p, d or f levels of Te form a band edge, spin–orbit coupling mixes them, which can brighten a weak or forbidden transition, though not one that parity forbids, and can shrink the spread between polarisations. r²SCAN+rVV10 misplaces the f levels of La, so the transitions from or to them are unreliable.", "The onsets share the error of HSE06's gap. In our tests on 150 semiconductors to which it gave 1 to 4 eV, HSE06 missed the measured gap by 0.3 eV on average, and was up to about 1 eV too narrow in ionic ones.", "Coordinates of k are in the reciprocal axes of the conventional cell.", "The remaining notes are on the crystal's structure and ground state.", "The gap in r²SCAN+rVV10 is typically 20 to 30% too narrow, by our tests.", "With spin–orbit coupling a gap in r²SCAN+rVV10 is usually too narrow, so it needn't be nearer the real one than the gap without."], "caution": "Some of these results are doubtful; see the notes after them.", "structure": {"cell": {"a": 4.088, "c": 26.786}, "sites": [["La", "4e", 0, 0, 0.3509], ["Hf", "4e", 0, 0, 0.0719], ["O", "2a", 0, 0, 0], ["O", "8g", 0, 0.5, 0.0897], ["Te", "4e", 0, 0, 0.1998]], "relaxed_in": "r²SCAN+rVV10", "starting_structure": "a calculated one from the Alexandria database"}, "values": {"refractive_index_at_long_wavelengths": 2.48, "electronic_permittivity": 6.16, "refractive_index_at_589_nm": 2.75, "refractive_index_at_589_nm_by_polarisation": {"across c": 2.81, "along c": 2.62}, "birefringence_at_long_wavelengths": 0.054, "birefringence_at_589_nm": 0.191, "abbe_number": null, "onset_of_direct_absorption_at_1_per_μm_eV": 2.2, "onset_above_band_gap_eV": 0.15, "onset_of_direct_absorption_at_10_per_μm_eV": 3.43, "direct_absorption_at_589_nm_per_μm": 0.018, "efficiency_of_an_ideal_solar_cell_0.5_μm_thick_by_direct_absorption_percent": 17.1}, "ground_state": {"method": "r²SCAN+rVV10", "program": "dft", "energy_above_hull_meV_per_atom": 104, "magnetic_order": "none"}, "notes_on_the_results": {"notes": ["Every transition is moved up by 0.42 eV, which makes the least direct gap 2.04 eV, as in HSE06. That is also its band gap.", "The transition across r²SCAN+rVV10's least direct gap, at the zone-boundary point k = (0, 0, 1), is forbidden or nearly so: its Kane energy 2|p|²/m is under 0.01 eV. The first transition at that point whose mean Kane energy is 1 eV or more lies 0.18 eV higher.", "Some polarisation reaches 1 per μm at 2.19 eV, and at 3.25 eV all of them do, a spread of 1.06 eV. By axis, it is first reached at 2.19 eV across c and 3.25 eV along c.", "Up to 9 eV, the mean ε₂, smoothed by 0.1 eV, has peaks of 8.3 at 4.1 eV, 6.3 at 6.1 eV and 6.4 at 7.6 eV.", "Light of 589 nm lies above the direct gap, so the index there is the real part of a complex one, which we haven't tested and which can change fast with the wavelength. The mean index rises by 0.1196 from 656 to 486 nm, for an Abbe number of 14.7, which doesn't count, since the crystal absorbs at or near those wavelengths.", "Sunlight (AM1.5G) offers 13.6 mA/cm² above the band gap of 2.04 eV, of which a film 500 nm thick on a mirror, with no reflection at its front, absorbs 10.7. With only the radiative loss of a perfect absorber with that gap, a film's efficiency would be 17.1%.", "Spin–orbit coupling, which is left out, narrows the least direct gap by 0.31 eV, and may move the onsets by as much. The absorption at 589 nm could then be much stronger. A solar cell's efficiency could be far from this one."]}, "run_times": {"this_property": ["HSE06 single point with band energies (11 atoms, 49 k-points, bands at 1 k-point): 14 s on 16 vCPUs (AMD EPYC).", "r²SCAN+rVV10 single point with independent-particle optics (11 atoms, 100 k-points, 50-point k-mesh for the optics, 146 bands, k·p interpolation between the k-points): 69 s on 4 vCPUs (AMD EPYC).", "r²SCAN+rVV10 single point with independent-particle optics (11 atoms, 100 k-points, 1 k-point for the optics, 53 empty bands): 30 s on 4 vCPUs (AMD EPYC).", "Together these used 10 vCPU-minutes."]}}